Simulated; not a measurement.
{"series": "Core levels after adsorption of water and the alcohols, ROH, on amorphous Al₂O₃ with 7.2 OH per nm²", "what_changes": "the group R", "about": "These values are gathered from the members' own records, and the series may have further members that aren't given here. A pair of members is compared in the methods that have both. The methods disagree on it if two put it in opposite orders, each by more than any stated margin, and it's otherwise too close to tell if one is within that margin. Signs are counted likewise. A percentage is null where the mean size is within the margin. Agreement between methods doesn't show that they're right.", "quantities": [{"quantity": "O 1s binding energy from the clean face's vacuum level, in eV", "methods_and_checks": ["Plane-wave PAW DFT in VASP 6.6.1, as the difference of total energies with and without a core hole, corrected on a surface for the hole's periodic images. Each functional takes the same structure, which r²SCAN+rVV10 in our DFT code relaxed, mostly from a learned potential's proposal. Each element's binding energies are tied to one measured line, so the functionals' agreement on their size shows little, and it's their changes between members that test them. The runs have a frozen core, and on our test molecules r²SCAN's 2p shifts of Al, Si, P and S were on average 6 to 7% larger than all-electron PySCF's, by up to 0.6 eV, and some metals' were off by as large a share or more. A small shift whose initial- and final-state parts nearly cancel can be off by a larger one. A member with unlike atoms of an element gives the sort that its note names. Unless the quantity names an element, that atom can be of another element from one member to the next, as the one that binds comes first. Outside metals each face has its own zero, its vacuum level, so a change of binding energy between faces includes that of their potentials, and spectra wouldn't show it as it stands. Members can differ in their site and coverage, and their own records have the known errors."], "members": [{"member": "H2O", "note": "1s of O in H2O, bonded to 2 H, and to Al of the surface", "r²SCAN": 538.23, "HSE06": 538.2, "PBEsol": 538.08}, {"member": "MeOH", "note": "1s of O in MeOH, bonded to H and C, and to Al of the surface", "r²SCAN": 539.91, "HSE06": 539.92, "PBEsol": 539.86}, {"member": "EtOH", "note": "1s of O in EtOH, bonded to H and C, and to Al of the surface", "r²SCAN": 539.71, "HSE06": 539.73, "PBEsol": 539.66}, {"member": "iPrOH", "note": "1s of O in iPrOH, bonded to H and C, and to Al of the surface", "r²SCAN": 539.45, "HSE06": 539.47, "PBEsol": 539.42}, {"member": "BuOH", "note": "1s of O in BuOH, bonded to H and C, and to Al of the surface", "r²SCAN": 539.5, "HSE06": 539.51, "PBEsol": 539.45}, {"member": "tBuOH", "note": "1s of O in tBuOH, bonded to H and C, and to Al of the surface", "r²SCAN": 539.28, "HSE06": 539.29, "PBEsol": 539.24}], "agreement": {"margin": 0.1, "all methods": {"on_each_member's_sign": {"agree": 6, "disagree": 0}, "on_each_pair's_order": {"agree": 14, "disagree": 0, "too_close_to_tell": 1}}, "HSE06 against r²SCAN": {"on_each_member's_sign": {"agree": 6, "disagree": 0}, "on_each_pair's_order": {"agree": 14, "disagree": 0, "too_close_to_tell": 1}, "mean_difference": 0.00667, "mean_absolute_difference_as_percent_of_the_mean_size": 0.0, "mean_absolute_difference_in_changes_between_members_as_percent_of_their_mean_size": 2.9}, "PBEsol against r²SCAN": {"on_each_member's_sign": {"agree": 6, "disagree": 0}, "on_each_pair's_order": {"agree": 14, "disagree": 0, "too_close_to_tell": 1}, "mean_difference": -0.0617, "mean_absolute_difference_as_percent_of_the_mean_size": 0.0, "mean_absolute_difference_in_changes_between_members_as_percent_of_their_mean_size": 6.5}}}, {"quantity": "shift of the named atom's line from the free molecule's, in eV", "methods_and_checks": ["Plane-wave PAW DFT in VASP 6.6.1, as the difference of total energies with and without a core hole, corrected on a surface for the hole's periodic images. Each functional takes the same structure, which r²SCAN+rVV10 in our DFT code relaxed, mostly from a learned potential's proposal. Each element's binding energies are tied to one measured line, so the functionals' agreement on their size shows little, and it's their changes between members that test them. The runs have a frozen core, and on our test molecules r²SCAN's 2p shifts of Al, Si, P and S were on average 6 to 7% larger than all-electron PySCF's, by up to 0.6 eV, and some metals' were off by as large a share or more. A small shift whose initial- and final-state parts nearly cancel can be off by a larger one. A member with unlike atoms of an element gives the sort that its note names. Unless the quantity names an element, that atom can be of another element from one member to the next, as the one that binds comes first. Outside metals each face has its own zero, its vacuum level, so a change of binding energy between faces includes that of their potentials, and spectra wouldn't show it as it stands. Members can differ in their site and coverage, and their own records have the known errors."], "members": [{"member": "H2O", "note": "1s of O in H2O, bonded to 2 H, and to Al of the surface; counted from free H2O's O bonded to 2 H", "r²SCAN": -1.67, "HSE06": -1.7, "PBEsol": -1.82}, {"member": "MeOH", "note": "1s of O in MeOH, bonded to H and C, and to Al of the surface; counted from free MeOH's O bonded to H and C", "r²SCAN": 0.8, "HSE06": 0.82, "PBEsol": 0.68}, {"member": "EtOH", "note": "1s of O in EtOH, bonded to H and C, and to Al of the surface; counted from free EtOH's O bonded to H and C", "r²SCAN": 0.95, "HSE06": 0.97, "PBEsol": 0.83}, {"member": "iPrOH", "note": "1s of O in iPrOH, bonded to H and C, and to Al of the surface; counted from free iPrOH's O bonded to H and C", "r²SCAN": 0.96, "HSE06": 0.98, "PBEsol": 0.86}, {"member": "BuOH", "note": "1s of O in BuOH, bonded to H and C, and to Al of the surface; counted from free BuOH's O bonded to H and C", "r²SCAN": 0.85, "HSE06": 0.87, "PBEsol": 0.74}, {"member": "tBuOH", "note": "1s of O in tBuOH, bonded to H and C, and to Al of the surface; counted from free tBuOH's O bonded to H and C", "r²SCAN": 1.0, "HSE06": 1.02, "PBEsol": 0.9}], "agreement": {"margin": 0.1, "all methods": {"on_each_member's_sign": {"agree": 6, "disagree": 0}, "on_each_pair's_order": {"agree": 10, "disagree": 0, "too_close_to_tell": 5}}, "HSE06 against r²SCAN": {"on_each_member's_sign": {"agree": 6, "disagree": 0}, "on_each_pair's_order": {"agree": 10, "disagree": 0, "too_close_to_tell": 5}, "mean_difference": 0.0117, "mean_absolute_difference_as_percent_of_the_mean_size": 2.1, "mean_absolute_difference_in_changes_between_members_as_percent_of_their_mean_size": 1.8}, "PBEsol against r²SCAN": {"on_each_member's_sign": {"agree": 6, "disagree": 0}, "on_each_pair's_order": {"agree": 10, "disagree": 0, "too_close_to_tell": 5}, "mean_difference": -0.117, "mean_absolute_difference_as_percent_of_the_mean_size": 11.2, "mean_absolute_difference_in_changes_between_members_as_percent_of_their_mean_size": 2.3}}}, {"quantity": "shift from the substrate's own line, of a surface atom that the species has changed, in eV", "methods_and_checks": ["Plane-wave PAW DFT in VASP 6.6.1, as the difference of total energies with and without a core hole, corrected on a surface for the hole's periodic images. Each functional takes the same structure, which r²SCAN+rVV10 in our DFT code relaxed, mostly from a learned potential's proposal. Each element's binding energies are tied to one measured line, so the functionals' agreement on their size shows little, and it's their changes between members that test them. The runs have a frozen core, and on our test molecules r²SCAN's 2p shifts of Al, Si, P and S were on average 6 to 7% larger than all-electron PySCF's, by up to 0.6 eV, and some metals' were off by as large a share or more. A small shift whose initial- and final-state parts nearly cancel can be off by a larger one. A member with unlike atoms of an element gives the sort that its note names. Unless the quantity names an element, that atom can be of another element from one member to the next, as the one that binds comes first. Outside metals each face has its own zero, its vacuum level, so a change of binding energy between faces includes that of their potentials, and spectra wouldn't show it as it stands. Members can differ in their site and coverage, and their own records have the known errors."], "members": [{"member": "H2O", "note": "2p3/2 of surface Al bonded to 5 O, and to O of the species", "r²SCAN": 0.09, "HSE06": 0.09, "PBEsol": 0.07}, {"member": "MeOH", "note": "2p3/2 of surface Al bonded to 5 O, and to O of the species", "r²SCAN": 0.76, "HSE06": 0.77, "PBEsol": 0.72}, {"member": "EtOH", "note": "2p3/2 of surface Al bonded to 5 O, and to O of the species", "r²SCAN": 0.8, "HSE06": 0.82, "PBEsol": 0.77}, {"member": "iPrOH", "note": "2p3/2 of surface Al bonded to 5 O, and to O of the species", "r²SCAN": 0.7, "HSE06": 0.71, "PBEsol": 0.67}, {"member": "BuOH", "note": "2p3/2 of surface Al bonded to 5 O, and to O of the species", "r²SCAN": 0.77, "HSE06": 0.78, "PBEsol": 0.73}, {"member": "tBuOH", "note": "2p3/2 of surface Al bonded to 5 O, and to O of the species", "r²SCAN": 0.79, "HSE06": 0.8, "PBEsol": 0.75}], "agreement": {"margin": 0.1, "all methods": {"on_each_member's_sign": {"agree": 5, "disagree": 0, "too_close_to_tell": 1}, "on_each_pair's_order": {"agree": 5, "disagree": 0, "too_close_to_tell": 10}}, "HSE06 against r²SCAN": {"on_each_member's_sign": {"agree": 5, "disagree": 0, "too_close_to_tell": 1}, "on_each_pair's_order": {"agree": 5, "disagree": 0, "too_close_to_tell": 10}, "mean_difference": 0.01, "mean_absolute_difference_as_percent_of_the_mean_size": 1.5, "mean_absolute_difference_in_changes_between_members_as_percent_of_their_mean_size": 2.6}, "PBEsol against r²SCAN": {"on_each_member's_sign": {"agree": 5, "disagree": 0, "too_close_to_tell": 1}, "on_each_pair's_order": {"agree": 5, "disagree": 0, "too_close_to_tell": 10}, "mean_difference": -0.0333, "mean_absolute_difference_as_percent_of_the_mean_size": 5.1, "mean_absolute_difference_in_changes_between_members_as_percent_of_their_mean_size": 3.7}}}, {"quantity": "C 1s binding energy from the clean face's vacuum level, in eV", "methods_and_checks": ["Plane-wave PAW DFT in VASP 6.6.1, as the difference of total energies with and without a core hole, corrected on a surface for the hole's periodic images. Each functional takes the same structure, which r²SCAN+rVV10 in our DFT code relaxed, mostly from a learned potential's proposal. Each element's binding energies are tied to one measured line, so the functionals' agreement on their size shows little, and it's their changes between members that test them. The runs have a frozen core, and on our test molecules r²SCAN's 2p shifts of Al, Si, P and S were on average 6 to 7% larger than all-electron PySCF's, by up to 0.6 eV, and some metals' were off by as large a share or more. A small shift whose initial- and final-state parts nearly cancel can be off by a larger one. A member with unlike atoms of an element gives the sort that its note names. Unless the quantity names an element, that atom can be of another element from one member to the next, as the one that binds comes first. Outside metals each face has its own zero, its vacuum level, so a change of binding energy between faces includes that of their potentials, and spectra wouldn't show it as it stands. Members can differ in their site and coverage, and their own records have the known errors."], "members": [{"member": "MeOH", "note": "1s of C in MeOH, bonded to 3 H and O", "r²SCAN": 292.54, "HSE06": 292.61, "PBEsol": 292.38}, {"member": "EtOH", "note": "1s of C in EtOH, bonded to 2 H, O and C", "r²SCAN": 292.65, "HSE06": 292.74, "PBEsol": 292.55}, {"member": "iPrOH", "note": "1s of C in iPrOH, bonded to H, O and 2 C", "r²SCAN": 292.55, "HSE06": 292.65, "PBEsol": 292.5}, {"member": "BuOH", "note": "1s of C in BuOH, bonded to 2 H, O and C", "r²SCAN": 292.4, "HSE06": 292.48, "PBEsol": 292.3}, {"member": "tBuOH", "note": "1s of C in tBuOH, bonded to O and 3 C", "r²SCAN": 292.83, "HSE06": 292.96, "PBEsol": 292.83}], "agreement": {"margin": 0.1, "all methods": {"on_each_member's_sign": {"agree": 5, "disagree": 0}, "on_each_pair's_order": {"agree": 7, "disagree": 0, "too_close_to_tell": 3}}, "HSE06 against r²SCAN": {"on_each_member's_sign": {"agree": 5, "disagree": 0}, "on_each_pair's_order": {"agree": 8, "disagree": 0, "too_close_to_tell": 2}, "mean_difference": 0.094, "mean_absolute_difference_as_percent_of_the_mean_size": 0.0, "mean_absolute_difference_in_changes_between_members_as_percent_of_their_mean_size": 14.4}, "PBEsol against r²SCAN": {"on_each_member's_sign": {"agree": 5, "disagree": 0}, "on_each_pair's_order": {"agree": 7, "disagree": 0, "too_close_to_tell": 3}, "mean_difference": -0.082, "mean_absolute_difference_as_percent_of_the_mean_size": 0.0, "mean_absolute_difference_in_changes_between_members_as_percent_of_their_mean_size": 38.1}}}]}